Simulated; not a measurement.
{"series": "2 H at the O vacancy of amorphous InGaZnO₄ in a stack of amorphous Al₂O₃ on amorphous InGaZnO₄, by its depth at interface 2, amorphous InGaZnO₄ over amorphous Al₂O₃", "what_changes": "its depth, and with it the local bonds and strain, which differ from site to site", "about": "These values are gathered from the members' own records, and the series may have further members that aren't given here. A pair of members is compared in the methods that have both. The methods disagree on it if two put it in opposite orders, each by more than any stated margin, and it's otherwise too close to tell if one is within that margin. Signs are counted likewise. A percentage is null where the mean size is within the margin. Agreement between methods doesn't show that they're right.", "quantities": [{"quantity": "the binding energy against the free atoms or radicals, in eV, with the Fermi level at mid-gap in amorphous InGaZnO₄", "methods_and_checks": ["Plane-wave PAW DFT, with waves that fade out about a cutoff of 510 eV and end at 561, the one k-point (¼, ¼, ¼) and 0.01 eV of Gaussian smearing. The meta-GGA r²SCAN and the screened hybrid HSE06 each relaxed all the atoms, at a fixed lattice. The learned potential PET-MAD proposed the forms. Each defect is in its lowest held charge, and a group such as OH is whole unless a note says otherwise. A layer's band edges are calculated apart, in the same functional on a k-mesh, and lined up by the potential at its inner atoms. They are the bulk material's, and lack a thin layer's confinement, though a monolayer's are those of the lone sheet. A crystal's have r²SCAN's shift from spin–orbit coupling, which nothing else has, and a glass's lie in the tails of its bands. Against 10 measured activation energies of H₂'s reaction with dangling bonds and of the H's loss, with zero-point terms, HSE06 was 0.35 eV off on average (16% of their size). That missed our marks, but beat predicting no change between like cases. The others' mean misses were: HISS 0.36 eV (17%), r²SCAN 0.39 eV (18%). At the Si and Ge of a channel, its barriers counted from H₂ in the gas were on average 0.33 eV too low (21%), and its energies to free an H atom 0.48 eV too high (18%). Some of the measured barriers count from H₂ dissolved in the oxide, which could move that first error by 0.1 eV (6%) either way. Those are all in Si, SiGe, SiC or SiO₂, and no other material's, passivant's or step's energy was checked. r²SCAN's anharmonic X–H stretches were on average 2.6% from 12 measured ones, some of them on free surfaces. That failed our check, as it did no better between like cases than predicting no change. Against 10 measured levels of dangling bonds at Si and SiC under SiO₂, HSE06 was 0.58 eV off on average (28% of the gap). That failed our check, as it did no better between like cases than predicting no change. On Si its +1/0 levels were on average 0.31 eV too low (28%), and its 0/−1 levels 0.13 eV too high (12%). On SiC those of a C adatom over a second-layer C, which may not be the measured centre, were 2.01 eV too high (62%). Against 46 measured levels of main-group defects in bulk crystals, placed in the middle of such stacks' channels, HSE06 gave a value for 43, and was 0.13 eV off on average (7% of the gap). That missed our marks, but beat predicting no change between like cases. Against 24 measured levels of transition metals placed likewise, HSE06 was 0.18 eV off on average (13% of the gap). That passed our check. Against 9 measured levels in insulators, which are less surely assigned, HSE06 gave a value for 7, and was 0.54 eV off on average (8% of the insulator's calculated gap), mostly too low. That missed our marks, but beat predicting no change between like cases. Against 36 measured valence offsets at insulators, HSE06 was 0.73 eV off on average (36% of their size), mostly too low. That missed our marks, but beat predicting no change between like cases. HSE06's isotropic hyperfine couplings were a median of 22% from 9 measured ones. That missed our marks, but beat predicting no change between like cases. For amorphous Al₂O₃ on amorphous InGaZnO₄, the HSE06 barrier for holes from amorphous InGaZnO₄ into amorphous Al₂O₃, as a mean over its interfaces, is 1.21 eV (127%) under one laboratory's measurement, and has the opposite sign, so which side's band edge is the higher is probably wrong here."], "members": [{"member": "at a depth of 0.7 Å (O135, which was bonded to one Al, one Ga and one In)", "note": "At mid-gap HSE06 has the charge +2 when bare, and +4 with the passivant. In HSE06's charge +4 the passivant has left the vacancy's neighbours, and bonds only to O93 and O236. That charge's energies and levels are those of the open vacancy with the passivant beside it.", "HSE06": 7.9, "HISS": 8.25, "r²SCAN": 7.28}, {"member": "at a depth of 1.6 Å (O109, which was bonded to two In and two Zn)", "note": "At mid-gap HSE06 has the charge +2 when bare, and +4 with the passivant. In HSE06's charge +4 the passivant has left the vacancy's neighbours, and bonds only to O209 and O126. That charge's energies and levels are those of the open vacancy with the passivant beside it. In HSE06's charge +1 the added atoms are a molecule, H₂, with no bond to the stack. So they don't passivate it, and their binding energy is that molecule's own bond, less the cost of its place there. In HSE06's charge 0 the added atoms are a molecule, H₂, with no bond to the stack. So they don't passivate it, and their binding energy is that molecule's own bond, less the cost of its place there. Bare: In HSE06's charge +2 and +1 the stack has rebonded well beyond the defect, and an atom over 5 Å away has moved by over 1 Å. Its energy and levels include that rearrangement. With the passivant: In charge +2 the atoms ended in different forms in HSE06 and r²SCAN, so part of their difference is one of structure. With the passivant: In HSE06's charge +4 the stack has rebonded well beyond the defect, and an atom over 5 Å away has moved by over 1 Å. Its energy and levels include that rearrangement. With the passivant: In HSE06 the far atoms' potential fits the model of charge +4 poorly, so its correction is less sure.", "HSE06": 6.6, "HISS": 6.72, "r²SCAN": 6.0}, {"member": "at a depth of 2.5 Å (O76, which was bonded to two In, one Ga and one Zn)", "note": "At mid-gap HSE06 has the charge +2 when bare, and +4 with the passivant. In HSE06's charge +4 the passivant has left the vacancy's neighbours, and bonds only to O93 and O77. The stack's own O93 lies within 1.2 Å of the vacant site, so that charge's energies and levels aren't those of an open vacancy. Bare: In r²SCAN charge +2 lies 2.48 eV lower, by its relaxation alone, once the defect has moved to a site nearby, which isn't counted here. Bare: In r²SCAN charge +1 lies 0.47 eV lower, by its relaxation alone, once the defect has moved to a site nearby, which isn't counted here. Bare: In charge +1 the atoms ended in different forms in HSE06 and r²SCAN, so part of their difference is one of structure. With the passivant: In HSE06 these atoms have left their sites in the clean stack, by up to 1.6 Å: in charge +4 and +2, O93. The energies and levels of such a charge include that rearrangement. With the passivant: In HSE06's charge +2 the stack has rebonded well beyond the defect, and an atom over 5 Å away has moved by over 1 Å. Its energy and levels include that rearrangement."}, {"member": "at a depth of 6.6 Å (O95, which was bonded to two Ga, one In and one Zn)", "note": "At mid-gap HSE06 has the charge +2 when bare, and +4 with the passivant. In HSE06's charge +4 the passivant has left the vacancy's neighbours, and bonds only to O263 and O243. That charge's energies and levels are those of the open vacancy with the passivant beside it. In HSE06's charge +3 the passivant has left the vacancy's neighbours, and bonds only to O140 and O243. That charge's energies and levels are those of the open vacancy with the passivant beside it. Bare: In HSE06 these atoms have left their sites in the clean stack, by up to 1.8 Å: in charge +1, Zn60 and O242; in charge 0, Zn60, O140 and O242. The energies and levels of such a charge include that rearrangement. With the passivant: In r²SCAN charge +4 lies 0.90 eV lower, by its relaxation alone, once the defect has moved to a site nearby, which isn't counted here. With the passivant: In HSE06 these atoms have left their sites in the clean stack, by up to 1.9 Å: in charge +3 and +2, Zn60. The energies and levels of such a charge include that rearrangement. With the passivant: In HSE06 the far atoms' potential fits the model of charge +4 poorly, so its correction is less sure.", "HSE06": 7.05, "HISS": 7.31, "r²SCAN": 6.41}]}, {"quantity": "the energy that passivation takes up, in eV, with atoms exchanged with their elements and the Fermi level at mid-gap in amorphous InGaZnO₄", "methods_and_checks": ["Plane-wave PAW DFT, with waves that fade out about a cutoff of 510 eV and end at 561, the one k-point (¼, ¼, ¼) and 0.01 eV of Gaussian smearing. The meta-GGA r²SCAN and the screened hybrid HSE06 each relaxed all the atoms, at a fixed lattice. The learned potential PET-MAD proposed the forms. Each defect is in its lowest held charge, and a group such as OH is whole unless a note says otherwise. A layer's band edges are calculated apart, in the same functional on a k-mesh, and lined up by the potential at its inner atoms. They are the bulk material's, and lack a thin layer's confinement, though a monolayer's are those of the lone sheet. A crystal's have r²SCAN's shift from spin–orbit coupling, which nothing else has, and a glass's lie in the tails of its bands. Against 10 measured activation energies of H₂'s reaction with dangling bonds and of the H's loss, with zero-point terms, HSE06 was 0.35 eV off on average (16% of their size). That missed our marks, but beat predicting no change between like cases. The others' mean misses were: HISS 0.36 eV (17%), r²SCAN 0.39 eV (18%). At the Si and Ge of a channel, its barriers counted from H₂ in the gas were on average 0.33 eV too low (21%), and its energies to free an H atom 0.48 eV too high (18%). Some of the measured barriers count from H₂ dissolved in the oxide, which could move that first error by 0.1 eV (6%) either way. Those are all in Si, SiGe, SiC or SiO₂, and no other material's, passivant's or step's energy was checked. r²SCAN's anharmonic X–H stretches were on average 2.6% from 12 measured ones, some of them on free surfaces. That failed our check, as it did no better between like cases than predicting no change. Against 10 measured levels of dangling bonds at Si and SiC under SiO₂, HSE06 was 0.58 eV off on average (28% of the gap). That failed our check, as it did no better between like cases than predicting no change. On Si its +1/0 levels were on average 0.31 eV too low (28%), and its 0/−1 levels 0.13 eV too high (12%). On SiC those of a C adatom over a second-layer C, which may not be the measured centre, were 2.01 eV too high (62%). Against 46 measured levels of main-group defects in bulk crystals, placed in the middle of such stacks' channels, HSE06 gave a value for 43, and was 0.13 eV off on average (7% of the gap). That missed our marks, but beat predicting no change between like cases. Against 24 measured levels of transition metals placed likewise, HSE06 was 0.18 eV off on average (13% of the gap). That passed our check. Against 9 measured levels in insulators, which are less surely assigned, HSE06 gave a value for 7, and was 0.54 eV off on average (8% of the insulator's calculated gap), mostly too low. That missed our marks, but beat predicting no change between like cases. Against 36 measured valence offsets at insulators, HSE06 was 0.73 eV off on average (36% of their size), mostly too low. That missed our marks, but beat predicting no change between like cases. HSE06's isotropic hyperfine couplings were a median of 22% from 9 measured ones. That missed our marks, but beat predicting no change between like cases. For amorphous Al₂O₃ on amorphous InGaZnO₄, the HSE06 barrier for holes from amorphous InGaZnO₄ into amorphous Al₂O₃, as a mean over its interfaces, is 1.21 eV (127%) under one laboratory's measurement, and has the opposite sign, so which side's band edge is the higher is probably wrong here."], "members": [{"member": "at a depth of 0.7 Å (O135, which was bonded to one Al, one Ga and one In)", "note": "At mid-gap HSE06 has the charge +2 when bare, and +4 with the passivant. In HSE06's charge +4 the passivant has left the vacancy's neighbours, and bonds only to O93 and O236. That charge's energies and levels are those of the open vacancy with the passivant beside it.", "HSE06": -3.37, "HISS": -3.72, "r²SCAN": -2.61}, {"member": "at a depth of 1.6 Å (O109, which was bonded to two In and two Zn)", "note": "At mid-gap HSE06 has the charge +2 when bare, and +4 with the passivant. In HSE06's charge +4 the passivant has left the vacancy's neighbours, and bonds only to O209 and O126. That charge's energies and levels are those of the open vacancy with the passivant beside it. In HSE06's charge +1 the added atoms are a molecule, H₂, with no bond to the stack. So they don't passivate it, and their binding energy is that molecule's own bond, less the cost of its place there. In HSE06's charge 0 the added atoms are a molecule, H₂, with no bond to the stack. So they don't passivate it, and their binding energy is that molecule's own bond, less the cost of its place there. Bare: In HSE06's charge +2 and +1 the stack has rebonded well beyond the defect, and an atom over 5 Å away has moved by over 1 Å. Its energy and levels include that rearrangement. With the passivant: In charge +2 the atoms ended in different forms in HSE06 and r²SCAN, so part of their difference is one of structure. With the passivant: In HSE06's charge +4 the stack has rebonded well beyond the defect, and an atom over 5 Å away has moved by over 1 Å. Its energy and levels include that rearrangement. With the passivant: In HSE06 the far atoms' potential fits the model of charge +4 poorly, so its correction is less sure.", "HSE06": -2.07, "HISS": -2.19, "r²SCAN": -1.33}, {"member": "at a depth of 2.5 Å (O76, which was bonded to two In, one Ga and one Zn)", "note": "At mid-gap HSE06 has the charge +2 when bare, and +4 with the passivant. In HSE06's charge +4 the passivant has left the vacancy's neighbours, and bonds only to O93 and O77. The stack's own O93 lies within 1.2 Å of the vacant site, so that charge's energies and levels aren't those of an open vacancy. Bare: In r²SCAN charge +2 lies 2.48 eV lower, by its relaxation alone, once the defect has moved to a site nearby, which isn't counted here. Bare: In r²SCAN charge +1 lies 0.47 eV lower, by its relaxation alone, once the defect has moved to a site nearby, which isn't counted here. Bare: In charge +1 the atoms ended in different forms in HSE06 and r²SCAN, so part of their difference is one of structure. With the passivant: In HSE06 these atoms have left their sites in the clean stack, by up to 1.6 Å: in charge +4 and +2, O93. The energies and levels of such a charge include that rearrangement. With the passivant: In HSE06's charge +2 the stack has rebonded well beyond the defect, and an atom over 5 Å away has moved by over 1 Å. Its energy and levels include that rearrangement."}, {"member": "at a depth of 6.6 Å (O95, which was bonded to two Ga, one In and one Zn)", "note": "At mid-gap HSE06 has the charge +2 when bare, and +4 with the passivant. In HSE06's charge +4 the passivant has left the vacancy's neighbours, and bonds only to O263 and O243. That charge's energies and levels are those of the open vacancy with the passivant beside it. In HSE06's charge +3 the passivant has left the vacancy's neighbours, and bonds only to O140 and O243. That charge's energies and levels are those of the open vacancy with the passivant beside it. Bare: In HSE06 these atoms have left their sites in the clean stack, by up to 1.8 Å: in charge +1, Zn60 and O242; in charge 0, Zn60, O140 and O242. The energies and levels of such a charge include that rearrangement. With the passivant: In r²SCAN charge +4 lies 0.90 eV lower, by its relaxation alone, once the defect has moved to a site nearby, which isn't counted here. With the passivant: In HSE06 these atoms have left their sites in the clean stack, by up to 1.9 Å: in charge +3 and +2, Zn60. The energies and levels of such a charge include that rearrangement. With the passivant: In HSE06 the far atoms' potential fits the model of charge +4 poorly, so its correction is less sure.", "HSE06": -2.52, "HISS": -2.78, "r²SCAN": -1.74}]}, {"quantity": "the level +4/+2 with the passivant, in eV over the valence edge of amorphous InGaZnO₄", "methods_and_checks": ["Plane-wave PAW DFT, with waves that fade out about a cutoff of 510 eV and end at 561, the one k-point (¼, ¼, ¼) and 0.01 eV of Gaussian smearing. The meta-GGA r²SCAN and the screened hybrid HSE06 each relaxed all the atoms, at a fixed lattice. The learned potential PET-MAD proposed the forms. Each defect is in its lowest held charge, and a group such as OH is whole unless a note says otherwise. A layer's band edges are calculated apart, in the same functional on a k-mesh, and lined up by the potential at its inner atoms. They are the bulk material's, and lack a thin layer's confinement, though a monolayer's are those of the lone sheet. A crystal's have r²SCAN's shift from spin–orbit coupling, which nothing else has, and a glass's lie in the tails of its bands. Against 10 measured activation energies of H₂'s reaction with dangling bonds and of the H's loss, with zero-point terms, HSE06 was 0.35 eV off on average (16% of their size). That missed our marks, but beat predicting no change between like cases. The others' mean misses were: HISS 0.36 eV (17%), r²SCAN 0.39 eV (18%). At the Si and Ge of a channel, its barriers counted from H₂ in the gas were on average 0.33 eV too low (21%), and its energies to free an H atom 0.48 eV too high (18%). Some of the measured barriers count from H₂ dissolved in the oxide, which could move that first error by 0.1 eV (6%) either way. Those are all in Si, SiGe, SiC or SiO₂, and no other material's, passivant's or step's energy was checked. r²SCAN's anharmonic X–H stretches were on average 2.6% from 12 measured ones, some of them on free surfaces. That failed our check, as it did no better between like cases than predicting no change. Against 10 measured levels of dangling bonds at Si and SiC under SiO₂, HSE06 was 0.58 eV off on average (28% of the gap). That failed our check, as it did no better between like cases than predicting no change. On Si its +1/0 levels were on average 0.31 eV too low (28%), and its 0/−1 levels 0.13 eV too high (12%). On SiC those of a C adatom over a second-layer C, which may not be the measured centre, were 2.01 eV too high (62%). Against 46 measured levels of main-group defects in bulk crystals, placed in the middle of such stacks' channels, HSE06 gave a value for 43, and was 0.13 eV off on average (7% of the gap). That missed our marks, but beat predicting no change between like cases. Against 24 measured levels of transition metals placed likewise, HSE06 was 0.18 eV off on average (13% of the gap). That passed our check. Against 9 measured levels in insulators, which are less surely assigned, HSE06 gave a value for 7, and was 0.54 eV off on average (8% of the insulator's calculated gap), mostly too low. That missed our marks, but beat predicting no change between like cases. Against 36 measured valence offsets at insulators, HSE06 was 0.73 eV off on average (36% of their size), mostly too low. That missed our marks, but beat predicting no change between like cases. HSE06's isotropic hyperfine couplings were a median of 22% from 9 measured ones. That missed our marks, but beat predicting no change between like cases. For amorphous Al₂O₃ on amorphous InGaZnO₄, the HSE06 barrier for holes from amorphous InGaZnO₄ into amorphous Al₂O₃, as a mean over its interfaces, is 1.21 eV (127%) under one laboratory's measurement, and has the opposite sign, so which side's band edge is the higher is probably wrong here."], "members": [{"member": "at a depth of 0.7 Å (O135, which was bonded to one Al, one Ga and one In)", "note": "In HSE06's charge +4 the passivant has left the vacancy's neighbours, and bonds only to O93 and O236. That charge's energies and levels are those of the open vacancy with the passivant beside it.", "HSE06": 2.39, "HISS": 2.96, "TASK": 1.41, "r²SCAN": 1.45}, {"member": "at a depth of 1.6 Å (O109, which was bonded to two In and two Zn)", "note": "In HSE06's charge +4 the passivant has left the vacancy's neighbours, and bonds only to O209 and O126. That charge's energies and levels are those of the open vacancy with the passivant beside it. In HSE06's charge +1 the added atoms are a molecule, H₂, with no bond to the stack. So they don't passivate it, and their binding energy is that molecule's own bond, less the cost of its place there. In HSE06's charge 0 the added atoms are a molecule, H₂, with no bond to the stack. So they don't passivate it, and their binding energy is that molecule's own bond, less the cost of its place there. Bare: In HSE06's charge +2 and +1 the stack has rebonded well beyond the defect, and an atom over 5 Å away has moved by over 1 Å. Its energy and levels include that rearrangement. With the passivant: In charge +2 the atoms ended in different forms in HSE06 and r²SCAN, so part of their difference is one of structure. With the passivant: In HSE06's charge +4 the stack has rebonded well beyond the defect, and an atom over 5 Å away has moved by over 1 Å. Its energy and levels include that rearrangement. With the passivant: In HSE06 the far atoms' potential fits the model of charge +4 poorly, so its correction is less sure.", "HSE06": 2.14, "HISS": 2.64, "TASK": 1.26, "r²SCAN": 1.18}, {"member": "at a depth of 2.5 Å (O76, which was bonded to two In, one Ga and one Zn)", "note": "In HSE06's charge +4 the passivant has left the vacancy's neighbours, and bonds only to O93 and O77. The stack's own O93 lies within 1.2 Å of the vacant site, so that charge's energies and levels aren't those of an open vacancy. Bare: In r²SCAN charge +2 lies 2.48 eV lower, by its relaxation alone, once the defect has moved to a site nearby, which isn't counted here. Bare: In r²SCAN charge +1 lies 0.47 eV lower, by its relaxation alone, once the defect has moved to a site nearby, which isn't counted here. Bare: In charge +1 the atoms ended in different forms in HSE06 and r²SCAN, so part of their difference is one of structure. With the passivant: In HSE06 these atoms have left their sites in the clean stack, by up to 1.6 Å: in charge +4 and +2, O93. The energies and levels of such a charge include that rearrangement. With the passivant: In HSE06's charge +2 the stack has rebonded well beyond the defect, and an atom over 5 Å away has moved by over 1 Å. Its energy and levels include that rearrangement."}, {"member": "at a depth of 6.6 Å (O95, which was bonded to two Ga, one In and one Zn)", "note": "In HSE06's charge +4 the passivant has left the vacancy's neighbours, and bonds only to O263 and O243. That charge's energies and levels are those of the open vacancy with the passivant beside it. In HSE06's charge +3 the passivant has left the vacancy's neighbours, and bonds only to O140 and O243. That charge's energies and levels are those of the open vacancy with the passivant beside it. Bare: In HSE06 these atoms have left their sites in the clean stack, by up to 1.8 Å: in charge +1, Zn60 and O242; in charge 0, Zn60, O140 and O242. The energies and levels of such a charge include that rearrangement. With the passivant: In r²SCAN charge +4 lies 0.90 eV lower, by its relaxation alone, once the defect has moved to a site nearby, which isn't counted here. With the passivant: In HSE06 these atoms have left their sites in the clean stack, by up to 1.9 Å: in charge +3 and +2, Zn60. The energies and levels of such a charge include that rearrangement. With the passivant: In HSE06 the far atoms' potential fits the model of charge +4 poorly, so its correction is less sure.", "HSE06": 2.04, "HISS": 2.48, "TASK": 1.2, "r²SCAN": 1.18}]}, {"quantity": "the level +2/+1 with the passivant, in eV over the valence edge of amorphous InGaZnO₄", "methods_and_checks": ["Plane-wave PAW DFT, with waves that fade out about a cutoff of 510 eV and end at 561, the one k-point (¼, ¼, ¼) and 0.01 eV of Gaussian smearing. The meta-GGA r²SCAN and the screened hybrid HSE06 each relaxed all the atoms, at a fixed lattice. The learned potential PET-MAD proposed the forms. Each defect is in its lowest held charge, and a group such as OH is whole unless a note says otherwise. A layer's band edges are calculated apart, in the same functional on a k-mesh, and lined up by the potential at its inner atoms. They are the bulk material's, and lack a thin layer's confinement, though a monolayer's are those of the lone sheet. A crystal's have r²SCAN's shift from spin–orbit coupling, which nothing else has, and a glass's lie in the tails of its bands. Against 10 measured activation energies of H₂'s reaction with dangling bonds and of the H's loss, with zero-point terms, HSE06 was 0.35 eV off on average (16% of their size). That missed our marks, but beat predicting no change between like cases. The others' mean misses were: HISS 0.36 eV (17%), r²SCAN 0.39 eV (18%). At the Si and Ge of a channel, its barriers counted from H₂ in the gas were on average 0.33 eV too low (21%), and its energies to free an H atom 0.48 eV too high (18%). Some of the measured barriers count from H₂ dissolved in the oxide, which could move that first error by 0.1 eV (6%) either way. Those are all in Si, SiGe, SiC or SiO₂, and no other material's, passivant's or step's energy was checked. r²SCAN's anharmonic X–H stretches were on average 2.6% from 12 measured ones, some of them on free surfaces. That failed our check, as it did no better between like cases than predicting no change. Against 10 measured levels of dangling bonds at Si and SiC under SiO₂, HSE06 was 0.58 eV off on average (28% of the gap). That failed our check, as it did no better between like cases than predicting no change. On Si its +1/0 levels were on average 0.31 eV too low (28%), and its 0/−1 levels 0.13 eV too high (12%). On SiC those of a C adatom over a second-layer C, which may not be the measured centre, were 2.01 eV too high (62%). Against 46 measured levels of main-group defects in bulk crystals, placed in the middle of such stacks' channels, HSE06 gave a value for 43, and was 0.13 eV off on average (7% of the gap). That missed our marks, but beat predicting no change between like cases. Against 24 measured levels of transition metals placed likewise, HSE06 was 0.18 eV off on average (13% of the gap). That passed our check. Against 9 measured levels in insulators, which are less surely assigned, HSE06 gave a value for 7, and was 0.54 eV off on average (8% of the insulator's calculated gap), mostly too low. That missed our marks, but beat predicting no change between like cases. Against 36 measured valence offsets at insulators, HSE06 was 0.73 eV off on average (36% of their size), mostly too low. That missed our marks, but beat predicting no change between like cases. HSE06's isotropic hyperfine couplings were a median of 22% from 9 measured ones. That missed our marks, but beat predicting no change between like cases. For amorphous Al₂O₃ on amorphous InGaZnO₄, the HSE06 barrier for holes from amorphous InGaZnO₄ into amorphous Al₂O₃, as a mean over its interfaces, is 1.21 eV (127%) under one laboratory's measurement, and has the opposite sign, so which side's band edge is the higher is probably wrong here."], "members": [{"member": "at a depth of 0.7 Å (O135, which was bonded to one Al, one Ga and one In)", "note": "In HSE06 these two charges are never the lowest together. In HSE06's charge +4 the passivant has left the vacancy's neighbours, and bonds only to O93 and O236. That charge's energies and levels are those of the open vacancy with the passivant beside it.", "HSE06": 5.13, "HISS": 5.92, "TASK": 4.24}, {"member": "at a depth of 1.6 Å (O109, which was bonded to two In and two Zn)", "note": "In HSE06 these two charges are never the lowest together. In HSE06's charge +4 the passivant has left the vacancy's neighbours, and bonds only to O209 and O126. That charge's energies and levels are those of the open vacancy with the passivant beside it. In HSE06's charge +1 the added atoms are a molecule, H₂, with no bond to the stack. So they don't passivate it, and their binding energy is that molecule's own bond, less the cost of its place there. In HSE06's charge 0 the added atoms are a molecule, H₂, with no bond to the stack. So they don't passivate it, and their binding energy is that molecule's own bond, less the cost of its place there. Bare: In HSE06's charge +2 and +1 the stack has rebonded well beyond the defect, and an atom over 5 Å away has moved by over 1 Å. Its energy and levels include that rearrangement. With the passivant: In charge +2 the atoms ended in different forms in HSE06 and r²SCAN, so part of their difference is one of structure. With the passivant: In HSE06's charge +4 the stack has rebonded well beyond the defect, and an atom over 5 Å away has moved by over 1 Å. Its energy and levels include that rearrangement. With the passivant: In HSE06 the far atoms' potential fits the model of charge +4 poorly, so its correction is less sure.", "HSE06": 4.4, "HISS": 5.05, "TASK": 3.55, "r²SCAN": 3.42}], "agreement": {"margin": 0.05, "HISS against HSE06": {"on_each_member's_sign": {"agree": 2, "disagree": 0}, "on_each_pair's_order": {"agree": 1, "disagree": 0}, "mean_difference": 0.72, "mean_absolute_difference_as_percent_of_the_mean_size": 15.1, "mean_absolute_difference_in_changes_between_members_as_percent_of_their_mean_size": 19.2}, "TASK against HSE06": {"on_each_member's_sign": {"agree": 2, "disagree": 0}, "on_each_pair's_order": {"agree": 1, "disagree": 0}, "mean_difference": -0.87, "mean_absolute_difference_as_percent_of_the_mean_size": 18.3, "mean_absolute_difference_in_changes_between_members_as_percent_of_their_mean_size": 5.5}}}, {"quantity": "the level +2/0 with the passivant, in eV over the valence edge of amorphous InGaZnO₄", "methods_and_checks": ["Plane-wave PAW DFT, with waves that fade out about a cutoff of 510 eV and end at 561, the one k-point (¼, ¼, ¼) and 0.01 eV of Gaussian smearing. The meta-GGA r²SCAN and the screened hybrid HSE06 each relaxed all the atoms, at a fixed lattice. The learned potential PET-MAD proposed the forms. Each defect is in its lowest held charge, and a group such as OH is whole unless a note says otherwise. A layer's band edges are calculated apart, in the same functional on a k-mesh, and lined up by the potential at its inner atoms. They are the bulk material's, and lack a thin layer's confinement, though a monolayer's are those of the lone sheet. A crystal's have r²SCAN's shift from spin–orbit coupling, which nothing else has, and a glass's lie in the tails of its bands. Against 10 measured activation energies of H₂'s reaction with dangling bonds and of the H's loss, with zero-point terms, HSE06 was 0.35 eV off on average (16% of their size). That missed our marks, but beat predicting no change between like cases. The others' mean misses were: HISS 0.36 eV (17%), r²SCAN 0.39 eV (18%). At the Si and Ge of a channel, its barriers counted from H₂ in the gas were on average 0.33 eV too low (21%), and its energies to free an H atom 0.48 eV too high (18%). Some of the measured barriers count from H₂ dissolved in the oxide, which could move that first error by 0.1 eV (6%) either way. Those are all in Si, SiGe, SiC or SiO₂, and no other material's, passivant's or step's energy was checked. r²SCAN's anharmonic X–H stretches were on average 2.6% from 12 measured ones, some of them on free surfaces. That failed our check, as it did no better between like cases than predicting no change. Against 10 measured levels of dangling bonds at Si and SiC under SiO₂, HSE06 was 0.58 eV off on average (28% of the gap). That failed our check, as it did no better between like cases than predicting no change. On Si its +1/0 levels were on average 0.31 eV too low (28%), and its 0/−1 levels 0.13 eV too high (12%). On SiC those of a C adatom over a second-layer C, which may not be the measured centre, were 2.01 eV too high (62%). Against 46 measured levels of main-group defects in bulk crystals, placed in the middle of such stacks' channels, HSE06 gave a value for 43, and was 0.13 eV off on average (7% of the gap). That missed our marks, but beat predicting no change between like cases. Against 24 measured levels of transition metals placed likewise, HSE06 was 0.18 eV off on average (13% of the gap). That passed our check. Against 9 measured levels in insulators, which are less surely assigned, HSE06 gave a value for 7, and was 0.54 eV off on average (8% of the insulator's calculated gap), mostly too low. That missed our marks, but beat predicting no change between like cases. Against 36 measured valence offsets at insulators, HSE06 was 0.73 eV off on average (36% of their size), mostly too low. That missed our marks, but beat predicting no change between like cases. HSE06's isotropic hyperfine couplings were a median of 22% from 9 measured ones. That missed our marks, but beat predicting no change between like cases. For amorphous Al₂O₃ on amorphous InGaZnO₄, the HSE06 barrier for holes from amorphous InGaZnO₄ into amorphous Al₂O₃, as a mean over its interfaces, is 1.21 eV (127%) under one laboratory's measurement, and has the opposite sign, so which side's band edge is the higher is probably wrong here."], "members": [{"member": "at a depth of 0.7 Å (O135, which was bonded to one Al, one Ga and one In)", "note": "In HSE06's charge +4 the passivant has left the vacancy's neighbours, and bonds only to O93 and O236. That charge's energies and levels are those of the open vacancy with the passivant beside it.", "HSE06": 3.25, "HISS": 3.86, "TASK": 2.33, "r²SCAN": 2.3}, {"member": "at a depth of 1.6 Å (O109, which was bonded to two In and two Zn)", "note": "In HSE06's charge +4 the passivant has left the vacancy's neighbours, and bonds only to O209 and O126. That charge's energies and levels are those of the open vacancy with the passivant beside it. In HSE06's charge +1 the added atoms are a molecule, H₂, with no bond to the stack. So they don't passivate it, and their binding energy is that molecule's own bond, less the cost of its place there. In HSE06's charge 0 the added atoms are a molecule, H₂, with no bond to the stack. So they don't passivate it, and their binding energy is that molecule's own bond, less the cost of its place there. Bare: In HSE06's charge +2 and +1 the stack has rebonded well beyond the defect, and an atom over 5 Å away has moved by over 1 Å. Its energy and levels include that rearrangement. With the passivant: In charge +2 the atoms ended in different forms in HSE06 and r²SCAN, so part of their difference is one of structure. With the passivant: In HSE06's charge +4 the stack has rebonded well beyond the defect, and an atom over 5 Å away has moved by over 1 Å. Its energy and levels include that rearrangement. With the passivant: In HSE06 the far atoms' potential fits the model of charge +4 poorly, so its correction is less sure.", "HSE06": 3.2, "HISS": 3.82, "TASK": 2.41, "r²SCAN": 2.29}], "agreement": {"margin": 0.05, "HISS against HSE06": {"on_each_member's_sign": {"agree": 2, "disagree": 0}, "on_each_pair's_order": {"agree": 0, "disagree": 0, "too_close_to_tell": 1}, "mean_difference": 0.615, "mean_absolute_difference_as_percent_of_the_mean_size": 19.1, "mean_absolute_difference_in_changes_between_members_as_percent_of_their_mean_size": null}, "TASK against HSE06": {"on_each_member's_sign": {"agree": 2, "disagree": 0}, "on_each_pair's_order": {"agree": 0, "disagree": 0, "too_close_to_tell": 1}, "mean_difference": -0.855, "mean_absolute_difference_as_percent_of_the_mean_size": 26.5, "mean_absolute_difference_in_changes_between_members_as_percent_of_their_mean_size": null}, "r²SCAN against HSE06": {"on_each_member's_sign": {"agree": 2, "disagree": 0}, "on_each_pair's_order": {"agree": 0, "disagree": 0, "too_close_to_tell": 1}, "mean_difference": -0.93, "mean_absolute_difference_as_percent_of_the_mean_size": 28.8, "mean_absolute_difference_in_changes_between_members_as_percent_of_their_mean_size": null}}}, {"quantity": "the level +1/0 with the passivant, in eV over the valence edge of amorphous InGaZnO₄", "methods_and_checks": ["Plane-wave PAW DFT, with waves that fade out about a cutoff of 510 eV and end at 561, the one k-point (¼, ¼, ¼) and 0.01 eV of Gaussian smearing. The meta-GGA r²SCAN and the screened hybrid HSE06 each relaxed all the atoms, at a fixed lattice. The learned potential PET-MAD proposed the forms. Each defect is in its lowest held charge, and a group such as OH is whole unless a note says otherwise. A layer's band edges are calculated apart, in the same functional on a k-mesh, and lined up by the potential at its inner atoms. They are the bulk material's, and lack a thin layer's confinement, though a monolayer's are those of the lone sheet. A crystal's have r²SCAN's shift from spin–orbit coupling, which nothing else has, and a glass's lie in the tails of its bands. Against 10 measured activation energies of H₂'s reaction with dangling bonds and of the H's loss, with zero-point terms, HSE06 was 0.35 eV off on average (16% of their size). That missed our marks, but beat predicting no change between like cases. The others' mean misses were: HISS 0.36 eV (17%), r²SCAN 0.39 eV (18%). At the Si and Ge of a channel, its barriers counted from H₂ in the gas were on average 0.33 eV too low (21%), and its energies to free an H atom 0.48 eV too high (18%). Some of the measured barriers count from H₂ dissolved in the oxide, which could move that first error by 0.1 eV (6%) either way. Those are all in Si, SiGe, SiC or SiO₂, and no other material's, passivant's or step's energy was checked. r²SCAN's anharmonic X–H stretches were on average 2.6% from 12 measured ones, some of them on free surfaces. That failed our check, as it did no better between like cases than predicting no change. Against 10 measured levels of dangling bonds at Si and SiC under SiO₂, HSE06 was 0.58 eV off on average (28% of the gap). That failed our check, as it did no better between like cases than predicting no change. On Si its +1/0 levels were on average 0.31 eV too low (28%), and its 0/−1 levels 0.13 eV too high (12%). On SiC those of a C adatom over a second-layer C, which may not be the measured centre, were 2.01 eV too high (62%). Against 46 measured levels of main-group defects in bulk crystals, placed in the middle of such stacks' channels, HSE06 gave a value for 43, and was 0.13 eV off on average (7% of the gap). That missed our marks, but beat predicting no change between like cases. Against 24 measured levels of transition metals placed likewise, HSE06 was 0.18 eV off on average (13% of the gap). That passed our check. Against 9 measured levels in insulators, which are less surely assigned, HSE06 gave a value for 7, and was 0.54 eV off on average (8% of the insulator's calculated gap), mostly too low. That missed our marks, but beat predicting no change between like cases. Against 36 measured valence offsets at insulators, HSE06 was 0.73 eV off on average (36% of their size), mostly too low. That missed our marks, but beat predicting no change between like cases. HSE06's isotropic hyperfine couplings were a median of 22% from 9 measured ones. That missed our marks, but beat predicting no change between like cases. For amorphous Al₂O₃ on amorphous InGaZnO₄, the HSE06 barrier for holes from amorphous InGaZnO₄ into amorphous Al₂O₃, as a mean over its interfaces, is 1.21 eV (127%) under one laboratory's measurement, and has the opposite sign, so which side's band edge is the higher is probably wrong here."], "members": [{"member": "at a depth of 0.7 Å (O135, which was bonded to one Al, one Ga and one In)", "note": "In HSE06 these two charges are never the lowest together. In HSE06's charge +4 the passivant has left the vacancy's neighbours, and bonds only to O93 and O236. That charge's energies and levels are those of the open vacancy with the passivant beside it.", "HSE06": 1.37, "HISS": 1.79, "TASK": 0.43}, {"member": "at a depth of 1.6 Å (O109, which was bonded to two In and two Zn)", "note": "In HSE06 these two charges are never the lowest together. In HSE06's charge +4 the passivant has left the vacancy's neighbours, and bonds only to O209 and O126. That charge's energies and levels are those of the open vacancy with the passivant beside it. In HSE06's charge +1 the added atoms are a molecule, H₂, with no bond to the stack. So they don't passivate it, and their binding energy is that molecule's own bond, less the cost of its place there. In HSE06's charge 0 the added atoms are a molecule, H₂, with no bond to the stack. So they don't passivate it, and their binding energy is that molecule's own bond, less the cost of its place there. Bare: In HSE06's charge +2 and +1 the stack has rebonded well beyond the defect, and an atom over 5 Å away has moved by over 1 Å. Its energy and levels include that rearrangement. With the passivant: In charge +2 the atoms ended in different forms in HSE06 and r²SCAN, so part of their difference is one of structure. With the passivant: In HSE06's charge +4 the stack has rebonded well beyond the defect, and an atom over 5 Å away has moved by over 1 Å. Its energy and levels include that rearrangement. With the passivant: In HSE06 the far atoms' potential fits the model of charge +4 poorly, so its correction is less sure.", "HSE06": 2.01, "HISS": 2.58, "TASK": 1.27, "r²SCAN": 1.15}], "agreement": {"margin": 0.05, "HISS against HSE06": {"on_each_member's_sign": {"agree": 2, "disagree": 0}, "on_each_pair's_order": {"agree": 1, "disagree": 0}, "mean_difference": 0.495, "mean_absolute_difference_as_percent_of_the_mean_size": 29.3, "mean_absolute_difference_in_changes_between_members_as_percent_of_their_mean_size": 23.4}, "TASK against HSE06": {"on_each_member's_sign": {"agree": 2, "disagree": 0}, "on_each_pair's_order": {"agree": 1, "disagree": 0}, "mean_difference": -0.84, "mean_absolute_difference_as_percent_of_the_mean_size": 49.7, "mean_absolute_difference_in_changes_between_members_as_percent_of_their_mean_size": 31.3}}}]}